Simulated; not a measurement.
{"formula": "Ba3ZrIr2O9", "space_group": "P6_3/mmc", "property": "optical response and colour of a metal", "method": {"name": "r²SCAN", "program": "dft", "known_error": "In our tests on 21 metals, its reflectance near 633 nm missed the measured one by 4 percentage points in the median, but by 19 to 28 in copper, TiN and AuAl₂, and in an earlier test by 38 in VN."}, "notes": ["The spectrum is that of independent particles, without local fields or spin–orbit coupling. The free electrons' damping isn't calculated, but taken as 0.1 eV. The transitions between bands are smeared by 0.1 eV, and their lifetimes, which would smooth peaks and dips, are left out.", "A reflectance is a flat surface's at normal incidence, and the colour is that of its mirror reflection in daylight. They and ε are means over polarisations. The film is free-standing and has that mean ε, and the sunlight is AM1.5G. The sphere is far smaller than the wavelength, and a value for a range is a mean over photon energy. The dip is the lowest clear local minimum from 390 to 750 nm, and its place is only rough.", "The remaining notes are on the crystal's structure and ground state.", "The ground state's two gaps alone don't show whether spin–orbit coupling has inverted the bands."], "caution": "Some of these results are doubtful; see the notes after them.", "structure": {"cell": {"a": 5.81, "c": 14.306}, "sites": [["Ba", "2b", 0, 0, 0.25], ["Ba", "4f", "1/3", "2/3", 0.0939], ["Zr", "2a", 0, 0, 0], ["Ir", "4f", "1/3", "2/3", 0.664], ["O", "6h", 0.506, 0.012, 0.25], ["O", "12k", 0.1703, 0.3406, 0.583]], "relaxed_in": "r²SCAN", "starting_structure": "a calculated one from the Materials Project"}, "values": {"unscreened_plasma_energy_of_free_electrons_eV": null, "polarisation_of_plasmon_and_onset": "none, as they are those of the mean ε", "lowest_plasmon_eV": null, "interband_onset_eV": 0.5, "reflectance_percent": {"450 nm": 14, "550 nm": 28, "633 nm": 23, "650 nm": 22}, "permittivity_at_633_nm": {"ε1": 8.7, "ε2": 2.4}, "dip_in_reflectance": {"wavelength_nm": 470, "reflectance_percent": 14}, "interband_ε2": {"0.5 eV": 1.0, "0.75 eV": 2.1, "1 eV": 4.1, "1.25 eV": 3.4, "1.5 eV": 1.6, "2 eV": 3.4, "3 eV": 0.51, "5 eV": 3.5}, "colour_CIELAB": {"L*": 58, "a*": -13, "b*": 22, "C*": 25}, "sunlight_absorbed_by_an_opaque_piece_percent": 79, "daylight_through_a_10_nm_film_percent": 69, "width_of_hyperbolic_range_eV": 0.0, "absorption_of_a_small_sphere_in_water_um2_per_um3": {"400 to 700 nm": 5.6, "700 to 1350 nm": 2.9}, "mean_interband_ε2_from_800_to_2500_nm": 2.8}, "ground_state": {"method": "r²SCAN", "program": "dft", "energy_above_hull_meV_per_atom": 0, "magnetic_order": "none"}, "notes_on_the_results": {"notes": ["In this method it is a semimetal, whose few free carriers depend on how the Fermi level is smeared. Their plasma energy comes out about 0.2 eV, which is too rough to count as a value, and the plasmon gets none either.", "Up to 8 eV, the mean ε₂ of the transitions between bands has local peaks of 4.1 at 1.0 eV, 5.2 at 2.2 eV, 4.4 at 4.7 eV and 9.4 at 6.6 eV. It first reaches 1 at 0.50 eV.", "At 633 nm, by axis, ε is 5.5 + 0.01i across c and 15 + 7.0i along c. Depending on the polarisation, it reflects 16% across c and 38% along c, a contrast of 22 points.", "Between 0.5 and 5 eV, a small sphere of it in water absorbs with its most prominent peak at 2.44 eV, where its cross-section for each volume is 27 μm² per μm³ and ε is −2.2 + 2.6i for the polarisation that absorbs most. The sphere's plasmon needs ε₁ near −3.5 and a small ε₂.", "From 2.22 eV to 2.53 eV, ε₁ is negative for one polarisation and positive for another, and that is the widest of several such stretches. But to count as hyperbolic it has to be larger in size than ε₂ in both, and no such range is 0.05 eV wide. Within that stretch it comes nearest at 2.44 eV, where ε is 6.4 + 0.25i across c and −2.2 + 2.6i along c.", "The remaining notes are on the crystal's structure and ground state.", "The ground state's bands, in r²SCAN, touch or overlap only slightly, and that functional can close a real gap."]}, "run_times": {"this_property": ["r²SCAN single point with independent-particle optics (30 atoms, 192 k-points, 189 empty bands): 1.7 h on 16 vCPUs (AMD EPYC)."]}}